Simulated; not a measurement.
{"formula": "NiPd2Pt5", "space_group": "I4/mmm", "property": "electric field gradients and quadrupole couplings", "method": {"name": "r²SCAN", "program": "dft", "known_error": "In our tests on 74 crystals, none a known magnet or with a U, 83 quadrupole couplings lay typically 10% from the measured ones, but small ones can be far off, and in four salts with nearly degenerate d orbitals Fe's Mössbauer splittings were mostly 1.6 to 3 times too large."}, "notes": ["Spin–orbit coupling is left out, which can move the gradients at and beside Pt. In our tests it moved some heavy elements' by next to nothing, and Bi's in Bi₂Se₃ by over half.", "The gradients are those of the magnetic state, whose order, uneven filling of the orbitals or slight distortion can give a site a gradient or an asymmetry that the structure's symmetry forbids.", "The remaining notes are on the crystal's structure and ground state.", "r²SCAN can give a metal moments that are too large, or that the real one lacks, and can choose the wrong order."], "caution": "Some of these results are doubtful; see the notes after them.", "values": {"sites": null}, "structure": {"cell": {"a": 3.889, "c": 15.585}, "sites": [["Ni", "2a", 0, 0, 0], ["Pd", "4e", 0, 0, 0.2524], ["Pt", "2b", 0, 0, 0.5], ["Pt", "8g", 0, 0.5, 0.1207]], "relaxed_in": "r²SCAN", "starting_structure": "a calculated one from the Alexandria database"}, "ground_state": {"method": "r²SCAN", "program": "dft", "energy_above_hull_meV_per_atom": 0, "magnetic_order": "ferromagnetic", "kind_of_order_is_decided_in_this_method": false}, "notes_on_the_results": {"notes": ["The gradients are for atoms at rest. Vzz is the tensor's principal value of largest size, in 10²¹ V/m², and η its asymmetry. A site's number counts its element's sites in the structure's order. None is given as a value, since a gradient at Pt didn't settle.", "The gradient at Pt1 didn't settle, since its Vzz of about +0.07 changes by 0.05 on a coarser mesh of k-points.", "At Pt2, Vzz = −2.50 at right angles to c and η = 0.11 to 0.16. A coarser mesh of k-points changes it by 5%.", "Vzz at other sites: Ni +9.06, Pd +0.13. Vzz at Pd is unsure, since it changes much with the k-points.", "At another element's site that isn't called unsure, a coarser mesh of k-points may change the gradient by up to a quarter, or by 0.04 × 10²¹ V/m² where it is small.", "The remaining notes are on the crystal's structure and ground state.", "A distortion to a lower symmetry strains the crystal by up to 0.3% and shifts atoms by up to 0.02 Å, which is averaged out in the structure that is given."]}, "run_times": {"this_property": ["r²SCAN single point with electric field gradients, 2 runs (16 atoms, spin-polarised, 800 eV cutoff): 4.3 min (450 k-points) and 20 min (864 k-points) on 16 vCPUs (AMD EPYC).", "r²SCAN single point (16 atoms, 450 k-points, spin-polarised): 3.1 min on 16 vCPUs (AMD EPYC).", "Together these used 7.2 vCPU-hours."]}}